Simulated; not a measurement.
{"formula": "Sr3Zn2P4", "space_group": "C2/m", "property": "Seebeck coefficient against doping and temperature", "of": {"carriers": "electrons"}, "method": {"name": "Boltzmann equation at a constant relaxation time, on HSE06's bands with spin–orbit coupling, as our own script fitted them to its levels and r²SCAN's", "program": "The DFT code and BoltzTraP2 26.3.1", "known_error": "In our tests on five undoped semimetals at 300 K, it had the wrong sign in two, and missed the measured coefficients by 8 to 79 μV/K, while it gave another, Fe₂VAl, a false gap of about 1 eV. In later tests with the DFT code on ScAs and WSi₂, whose bands overlap by over 1 eV, it had the right signs, and missed their small coefficients by up to 7 μV/K. In our tests on 16 doped crystals with gaps under 1 eV in r²SCAN, it missed 66 measured coefficients by 20 μV/K in the median, and nine in ten by under 70."}, "notes": ["BoltzTraP2 interpolated the bands from 352 k-points that symmetry leaves distinct, and misses further points near the edges by about 2 meV.", "The undoped values hang on the gap, and the coefficient above all on the assumption that electrons and holes have the same relaxation time.", "Each mass is that of one parabolic band with as many electrons and the same conductivity or Seebeck coefficient. Those are of the electrons alone, and count the undoped crystal's own among them.", "While one sign of carrier conducts, the coefficient depends on how the relaxation time changes with energy, and not on its length. The second set of values has scattering in proportion to the density of states, which in doped crystals missed measurements by more, nearly always falling short, and sometimes had the wrong sign.", "The highest power factor is sought among the dopings of 10¹⁷ to 10²¹ per cm³ that give the coefficient the carriers' own sign, and leave the Fermi level within 0.5 eV of the gap.", "Doping only moves the Fermi level in the static crystal's bands, which is crude at 10²¹ per cm³. Phonon drag and polarons are left out, and whether the crystal can be so doped or so heated isn't calculated."], "caution": "Some of these results are doubtful; see the notes after them.", "structure": {"cell": {"a": 15.799, "b": 4.2, "c": 6.749, "beta": 112.94}, "sites": [["Sr", "2a", 0, 0, 0], ["Sr", "4i", 0.143, 0, 0.5756], ["Zn", "4i", 0.3287, 0, 0.0339], ["P", "4i", 0.2061, 0, 0.1783], ["P", "4i", 0.4897, 0, 0.3253]], "relaxed_in": "r²SCAN", "starting_structure": "a calculated one, made by putting other elements into a structure from the Materials Project or the Crystallography Open Database and relaxing it with the learned potential PET-OMat"}, "values": {"net_doping_per_cm3": [1e+18, 1e+19, 1e+20, 1e+21], "seebeck_coefficient_microvolt_per_K": {"300 K": [-472, -296, -111, -14], "600 K": [-28, -248, -168, -31], "900 K": [-3, -72, -188, -49]}, "seebeck_coefficient_with_scattering_by_density_of_states_microvolt_per_K": {"300 K": [-419, -270, -101, -5], "600 K": [67, -177, -155, -10], "900 K": [38, -21, -166, -21]}, "seebeck_coefficient_by_axis_microvolt_per_K": {"best conducting": {"300 K": [-485, -300, -114, -14], "600 K": [-167, -300, -172, -27], "900 K": [103, -175, -198, -41]}, "second": {"300 K": [-454, -292, -108, -16], "600 K": [98, -176, -163, -38], "900 K": [-120, 36, -171, -61]}, "third": {"300 K": [-359, -234, -46, -39], "600 K": [231, 44, -104, -128], "900 K": [190, 172, -82, -176]}}, "conductivity_over_relaxation_time_1e18_per_ohm_m_s": {"300 K": [0.063, 0.61, 5.8, 44], "600 K": [0.49, 0.74, 5.6, 43], "900 K": [1.9, 1.9, 5.6, 43]}, "conductivity_over_relaxation_time_by_axis_1e18_per_ohm_m_s": {"best conducting": {"300 K": [0.12, 1.1, 11, 88], "600 K": [0.72, 1.3, 11, 86], "900 K": [2.8, 3.0, 11, 83]}, "second": {"300 K": [0.069, 0.66, 6.1, 42], "600 K": [0.72, 0.86, 5.8, 43], "900 K": [2.7, 2.6, 5.8, 44]}, "third": {"300 K": [0.0028, 0.024, 0.13, 0.54], "600 K": [0.038, 0.029, 0.1, 0.72], "900 K": [0.12, 0.1, 0.1, 1.0]}}, "undoped_seebeck_coefficient_microvolt_per_K": {"300 K": 28, "600 K": 15, "900 K": 5}, "undoped_seebeck_coefficient_with_scattering_by_density_of_states_microvolt_per_K": {"300 K": 246, "600 K": 100, "900 K": 45}, "undoped_seebeck_coefficient_by_axis_microvolt_per_K": {"best conducting": {"300 K": 192, "600 K": 136, "900 K": 110}, "second": {"300 K": -170, "600 K": -129, "900 K": -113}, "third": {"300 K": 349, "600 K": 241, "900 K": 191}}, "undoped_conductivity_over_relaxation_time_1e18_per_ohm_m_s": {"300 K": 0.015, "600 K": 0.49, "900 K": 1.9}, "undoped_conductivity_over_relaxation_time_by_axis_1e18_per_ohm_m_s": {"best conducting": {"300 K": 0.023, "600 K": 0.75, "900 K": 2.8}, "second": {"300 K": 0.022, "600 K": 0.69, "900 K": 2.7}, "third": {"300 K": 0.0016, "600 K": 0.042, "900 K": 0.12}}, "undoped_carriers_of_each_sign_per_cm3": {"300 K": 1.1e+17, "600 K": 3.9e+18, "900 K": 1.6e+19}, "fermi_level_above_the_conduction_band_bottom_eV": {"300 K": [-0.09, -0.03, 0.06, 0.46], "600 K": [-0.15, -0.1, 0.04, 0.45], "900 K": [-0.15, -0.13, 0.01, 0.44]}, "conductivity_mass_in_electron_masses": {"300 K": [0.46, 0.46, 0.48, 0.65], "600 K": [0.49, 0.49, 0.5, 0.65], "900 K": [0.51, 0.52, 0.53, 0.66]}, "seebeck_mass_in_electron_masses": {"300 K": [1.0, 0.99, 0.88, 0.48], "600 K": [0.85, 0.84, 0.79, 0.52], "900 K": [0.76, 0.75, 0.72, 0.55]}, "highest_power_factor_over_relaxation_time_1e10_W_per_m_K2_s": {"300 K": 8.0, "600 K": 16, "900 K": 22}, "doping_at_that_power_factor_per_cm3": {"300 K": 5e+19, "600 K": 1e+20, "900 K": 2e+20}, "seebeck_coefficient_at_that_power_factor_microvolt_per_K": {"300 K": -160, "600 K": -162, "900 K": -151}, "gap_of_these_bands_eV": 0.26}, "ground_state": {"method": "r²SCAN", "program": "dft", "energy_above_hull_meV_per_atom": 2, "magnetic_order": "none"}, "notes_on_the_results": {"notes": ["The bands are r²SCAN's, corrected by a fit to HSE06's own levels at 73 k-points. Near the edges the fit misses a point that is left out of it by about 15 meV, on average.", "The bands have a gap of 0.26 eV, against an overlap of 0.08 eV in r²SCAN with spin–orbit coupling.", "Within 0.3 eV of their bottom, the conduction bands have minima at the zone-boundary point k = (0, 0, 0.5) (one valley). Here k is in the reciprocal axes of the conventional cell. Valleys with a barrier of under 15 meV between them count as one.", "If the real crystal has a gap, even HSE06 may leave it too narrow or closed, since the structure was relaxed without one, which can move the bonds that set it.", "The undoped crystal's own electrons and holes change the coefficient by 10 μV/K or more up to 10¹⁸ per cm³ at 300 K, up to 10¹⁹ at 600 K and up to 10²⁰ at 900 K, and the second set's often at heavier doping and lower temperature too. Those values hang on the gap, and on giving electrons and holes the same relaxation time.", "The values without an axis are for grains of all orientations side by side. In so low a symmetry the axes are the conductivity's principal ones, which are found anew at each doping and temperature. It can conduct under 5% as well along the third as it does at best, so the coefficient there is of little use, and a few carriers of the other sign can set it.", "The remaining notes are on the crystal's structure and ground state.", "The ground state's bands, in r²SCAN, touch or overlap only slightly, and that functional can close a real gap."]}, "run_times": {"this_property": ["r²SCAN+SOC single point with band energies, 7 runs (9 atoms, 240 k-points): from 15 s (bands at 13 k-points) to 33 s (bands at 116 k-points) on 16 vCPUs (AMD EPYC), summing to 2.8 min.", "Gaussian-process model of a hybrid's correction to the bands, 5 runs: 1 s each on 4 vCPUs (AMD EPYC), summing to 5 s.", "HSE06+SOC single point with band energies, 4 runs (9 atoms, 36 k-points, light settings): from 64 s (bands at 14 k-points) to 69 s (bands at 18 k-points) on 16 vCPUs (AMD EPYC), summing to 4.4 min.", "BoltzTraP2, band interpolation and Boltzmann transport (9 atoms, 6 bands, 352 irreducible k-points): 16 s on 4 vCPUs (AMD EPYC).", "BoltzTraP2, band interpolation and search for valleys (9 atoms, 6 bands, 352 irreducible k-points): 13 s on 4 vCPUs (AMD EPYC).", "Together these used 1.9 vCPU-hours."]}}